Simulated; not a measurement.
{"formula": "GaSn2", "space_group": "C2/m", "property": "plasma frequency and Fermi velocity", "method": {"name": "r²SCAN", "program": "The DFT code and BoltzTraP2 26.3.1", "known_error": "In our tests on 28 metals, its plasma frequencies missed the measured ones by 13% in the median and were mostly too high, most of all in the magnets Fe and FeSn, at 1.7 and 2.6 times the measured."}, "notes": ["BoltzTraP2 interpolated the bands from 5860 irreducible k-points. The sums over the Fermi surface are at 300 K, without spin–orbit coupling. The plasma frequency is Drude's, unscreened. All electrons are taken to have one mean free path λ, which isn't calculated. Correlations that make electrons heavier are left out.", "The remaining notes are on the crystal's structure and ground state.", "r²SCAN puts grey tin, the reference for Sn, about 0.1 eV per atom too far below white tin, the metal (against the real difference in Mehl et al., arXiv:2010.07168). So a metal's formation energy can be about 0.1 eV too high for each Sn atom, as our fit to measured intermetallics also finds, with a wide scatter. That changes its energy above the hull only where elemental Sn is a competing phase."], "caution": "The crystal's structure or ground state is in some doubt; see the notes after the results.", "values": {"plasma_frequency_eV": 9.55, "rms_fermi_velocity_1e5_m_per_s": 13.5, "resistivity_times_mean_free_path_1e-16_ohm_m2": 7.61, "lowest_plasma_frequency_eV": 9.16, "highest_plasma_frequency_eV": 9.88, "resistivity_times_mean_free_path_along_best_axis_1e-16_ohm_m2": 7.15, "resistivity_times_mean_free_path_along_worst_axis_1e-16_ohm_m2": 8.05}, "structure": {"cell": {"a": 5.426, "b": 4.287, "c": 6.941, "beta": 113.06}, "sites": [["Ga", "2a", 0, 0, 0], ["Sn", "4i", 0.2754, 0, 0.6937]], "relaxed_in": "r²SCAN", "starting_structure": "a calculated one from the Alexandria database"}, "ground_state": {"method": "r²SCAN", "program": "dft", "energy_above_hull_meV_per_atom": 214, "magnetic_order": "none"}, "notes_on_the_results": {"notes": ["The plasma frequency is 9.88 eV at 7° from the normal to the bc plane, 9.58 along b and 9.16 at 7° from c, with a root mean square of 9.55. On their own k-mesh, these sums have 0.48 states per eV and atom at the Fermi level.", "The resistivity times λ is 7.15 × 10⁻¹⁶ Ω m² at 8° from the normal to the bc plane, 7.70 along b and 8.05 at 8° from c, with a harmonic mean of 7.61.", "The remaining notes are on the crystal's structure and ground state.", "The crystal's relaxation moved far from the starting structure.", "Started from a learned potential's guess instead, DFT relaxes the crystal into another form, with space group P-3m1 and 25.05 Å³ per atom, which is 65 meV per atom lower, and which the energy above the hull doesn't count."]}, "run_times": {"this_property": ["r²SCAN single point with band energies, 5 runs (3 atoms, 648 k-points): from 17 s (bands at 304 k-points) to 20 s (bands at 763 k-points) on 4 vCPUs (AMD EPYC), summing to 91 s.", "r²SCAN single point with band energies, 3 runs (3 atoms, 648 k-points): from 10 s (bands at 2,086 k-points) to 16 s (bands at 2,930 k-points) on 16 vCPUs, summing to 37 s.", "BoltzTraP2, band interpolation and Boltzmann transport, 3 runs (3 atoms, 5 bands): from 11 s (763 irreducible k-points) to 24 s (2,086 irreducible k-points) on 4 vCPUs (AMD EPYC), summing to 47 s.", "BoltzTraP2, band interpolation and Boltzmann transport (3 atoms, 5 bands, 5,860 irreducible k-points): 88 s on 32 vCPUs (Intel Xeon).", "Together these used 66 vCPU-minutes."]}}